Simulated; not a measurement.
{"formula": "Li2Sc2IrPdSn2", "space_group": "P-4m2", "property": "Bader charges", "method": {"name": "r²SCAN, with Bader's analysis of the density", "program": "our DFT code", "known_error": "In our tests on over 100 crystals, our DFT code's and VASP's mean charges of an element differed by 0.01 e in the median, and by about 0.3 e at most, in perchlorates, where our DFT code's match a calculation with all the electrons."}, "notes": ["A Bader charge is not an oxidation state: in a salt it's usually smaller, and in an alloy it also counts how the atoms share the space.", "Our own script averages the atoms' charges, and gives any maximum of the density on a bond between two like atoms of a non-metal or metalloid to those atoms.", "Electrons between the atoms, as in an electride, count as an atom's unless the density has a maximum there.", "The values leave out spin–orbit coupling."], "structure": {"cell": {"a": 4.577, "c": 6.483}, "sites": [["Li", "1a", 0, 0, 0], ["Li", "1c", 0.5, 0.5, 0.5], ["Sc", "2g", 0, 0.5, 0.2431], ["Ir", "1b", 0.5, 0.5, 0], ["Pd", "1d", 0, 0, 0.5], ["Sn", "2g", 0, 0.5, 0.7525]], "relaxed_in": "r²SCAN", "starting_structure": "a calculated one from the Open Quantum Materials Database"}, "values": {"mean_charges_e": {"Li": 0.84, "Sc": 1.52, "Ir": -2.17, "Pd": -1.57, "Sn": -0.49}, "mean_basin_volumes_Å3": {"Li": 3.4, "Sc": 11.6, "Ir": 28.8, "Pd": 25.5, "Sn": 25.7}}, "ground_state": {"method": "r²SCAN", "program": "our DFT code", "energy_above_hull_meV_per_atom": 0, "magnetic_order": "none"}, "run_times": {"this_property": ["Our DFT code, r²SCAN single point with Bader charges (8 atoms, 640 k-points): 28 s on 4 vCPUs (Intel Xeon)."]}}